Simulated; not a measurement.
{"step": "AlCpCl* → AlCl* + (Cp)*", "abbreviations": {"Cp": "cyclopentadienyl, C5H5"}, "face": "NiAl(110)", "about": "Part of a network of reactions for the thermal atomic layer deposition of NiAl on itself. The slab was cut from the crystal at rev-vdW-DF2's lattice (a = 2.881 Å), and is 6.2 Å thick, with its lowest 50% of atoms held and Al and Ni outermost. In rev-vdW-DF2 it had the lowest surface energy of 8 endings of 5 low-index faces that aren't polar, each in its smallest cell, at chemical potentials midway between those of the film's equilibria with its two neighbouring solids. In rev-vdW-DF2's tests of this slab with Cl, CO and an adatom, a finer k-mesh than the energies' moved an energy of adsorption by up to 0.02 eV (1.2%), a wider cell (where the site was the same) by 0.01 eV (1.1%), and more held layers by 0.04 eV (2.9%), where the percentages are of those energies' mean size.", "method": "Plane-wave PAW DFT in our DFT code. rev-vdW-DF2 made the structures and vibrations, from starts that learned potentials proposed, and r²SCAN+rVV10, optB88-vdW and RPBE are single points on those structures. optB88-vdW is close kin to rev-vdW-DF2, so their agreement shows little, and RPBE has no dispersion, so it binds large fragments too weakly. A star marks what is adsorbed. Each fragment is alone in its cell on a clean face, where a film that grows is crowded and rough. Energies are electronic, with no zero-point energy unless they say so. The slab is Al32Ni32, with its lowest 32 atoms held, in a cell of 0.94 nm² by 25 Å, with a dipole correction. Its k-mesh is 2×2 shifted for structures and 3×3 for energies, which are extrapolated from a Gaussian smearing of 0.2 eV. Each energy had a search for lower electronic states. rev-vdW-DF2's also tested for a magnet, and the other methods have spin only where it found one. Wavenumbers are with the slab held still, so by the reduced mass the stretch of a bond to one of its atoms is too low, by up to about half where that atom is much the lighter. Reactants and products are each at their lowest found, and apart, from runs that aren't among those timed here. Atoms count as bonded within 1.22 times the sum of their covalent radii plus 0.1 Å, and hollows of different stacking aren't told apart.", "search": "The learned potential PET-MAD began 32 scans, and refined the lowest, which it also tried at 24 other places. Another learned potential climbed from 32 copies of the lowest tops. DFT tried 4 of the lowest paths, and a lower one may exist. Moves between sites and conformers are taken to be faster than the step. One calculator jumped between all these structures, which is the likely cause of any warning on its trajectory's energy.", "known_errors": ["Against 15 barriers of small molecules on Ru, Rh, Ir and NiAl, derived from measurements (three are those of functionals that match molecular beams, one of them RPBE), the mean absolute error was 0.41 eV (46% of the mean size) in rev-vdW-DF2, 0.50 (55%) in r²SCAN+rVV10, 0.35 (39%) in optB88-vdW and 0.16 (18%) in RPBE. On average rev-vdW-DF2 put the 7 from the gas 0.56 eV (77%) too low, the 5 splittings on the surface 0.29 eV (31%) too low and the 3 recombinations 0.28 eV (22%) too high. In rev-vdW-DF2, 29 differences between them of over 0.2 eV (0.87 on average) were 58% off, and 86% had the right sign. So rev-vdW-DF2 missed our pass mark (0.2 eV and 25%, with differences under 50% off and 85% right in sign). RPBE met it. Trends between faces are barely tested. No measured case had a halogen, a precursor or a large ligand, or was on Mo or a silicide.", "In all 26 whole reactions that were checked against tabulated enthalpies (of metal halides, carbonyls and RuO₄), all four methods put the way from the gaseous precursor to the film too far uphill, by a mean 1.6 to 1.9 eV a molecule (47% to 57% of the mean size). Their spread doesn't show this error, and how it's shared among the steps is unknown.", "A random 162 steps were searched again on PET-MAD alone, about three times as hard and from another seed. In rev-vdW-DF2 its top was over 0.1 eV lower (about 14% of a typical barrier) in 24, and that much higher in 11. Only 10 of the lower ones were converged saddles that lead to the products, and those were at most 0.5 eV lower.", "As a test of the program alone, VASP made r²SCAN+rVV10 single points on the same structures for 1099 steps of smaller fragments without spin. Its barriers differed from our DFT code's by a mean 0.004 eV (0.6% of their mean size), and by at most 0.03."], "outcome": "The top is a saddle that was converged on DFT's forces, with a negative curvature along its mode. DFT relaxations from its two sides gave the structures before and after it. Those could stop at 0.05 eV/Å, so either may be a shelf and no true minimum.", "top_above_the_reactants_eV": {"rev-vdW-DF2": 0.4, "r²SCAN+rVV10": 0.27, "optB88-vdW": 0.53, "RPBE": 0.75, "range": "0.48 eV, 98% of their mean size (0.26 eV without RPBE)"}, "reaction_energy_eV": {"rev-vdW-DF2": 0.16, "r²SCAN+rVV10": -0.03, "optB88-vdW": 0.33, "RPBE": 0.47, "range": "0.50 eV, 202% of their mean size (0.36 eV without RPBE)", "signs": "too near zero to tell"}, "rates": {"about": "By transition-state theory, at kT/h over the highest in free energy of the top and the two sides, with no tunnelling, diffusion or count of equivalent paths. Where two fragments meet, a constant is per site, and is to be multiplied by both coverages. The adsorbate's atoms vibrate harmonically on a rigid slab, with imaginary modes and those under 50 cm⁻¹ raised to that, which understates the entropy of what is loosely bound.", "°C": [200, 300, 400], "forward": {"rev-vdW-DF2_zero_point_change_to_the_top_eV": -0.05, "rev-vdW-DF2_prefactor_over_the_top_at_300_°C_per_s": "9.1e+11", "log10_rate_constant_per_s": {"rev-vdW-DF2": [8.3, 8.9, 9.4], "r²SCAN+rVV10": [9.7, 10.1, 10.4], "optB88-vdW": [6.9, 7.8, 8.4], "RPBE": [4.5, 5.8, 6.8], "range": [5.2, 4.3, 3.6], "range_without_RPBE": [2.8, 2.3, 2.0]}}, "backward": {"rev-vdW-DF2_zero_point_change_to_the_top_eV": -0.01, "rev-vdW-DF2_prefactor_over_the_top_at_300_°C_per_s": "6.8e+12", "log10_rate_constant_per_s": {"rev-vdW-DF2": [10.4, 10.8, 11.1], "r²SCAN+rVV10": [9.8, 10.3, 10.7], "optB88-vdW": [10.8, 11.2, 11.5], "RPBE": [9.9, 10.5, 10.9], "range": [1.0, 0.9, 0.8], "range_without_RPBE": [1.0, 0.9, 0.8]}}}, "in_rev-vdW-DF2": {"apart": {"AlCpCl*": "Al to 2 Al and 2 Ni; Cl to 1 Al", "AlCl*": "Al to 2 Al and 2 Ni", "(Cp)*": "C to 1 Ni (×2); C to 1 Al; C to 1 Al and 1 Ni (×2)"}, "along_the_path": {"before": {"eV_against_the_top_on_the_structures_mesh": -0.22, "parting_Al1–C10_Å": 2.31, "bonded": "Al to 2 Al and 2 Ni; C to 1 Ni (×2); C to 1 Al and 1 Ni (×2); C to 1 Al"}, "top": {"eV_against_the_top_on_the_structures_mesh": 0.0, "parting_Al1–C10_Å": 3.23, "bonded": "Al to 2 Al and 2 Ni; C to 1 Ni (×3); C to 1 Al (×2)"}, "after": {"eV_against_the_top_on_the_structures_mesh": -0.26, "parting_Al1–C10_Å": 3.62, "bonded": "Al to 2 Al and 2 Ni; C to 1 Ni (×3); C to 1 Al; C to 1 Al and 1 Ni"}}, "at_the_top": {"bonds_to_the_slab_Å": {"Al1–Ni(s)": [2.32, 2.35], "Al1–Al(s)": [2.67, 2.84], "C2–Ni(s)": [2.23], "C4–Al(s)": [2.32], "C6–Ni(s)": [2.29], "C8–Ni(s)": [2.26], "C10–Al(s)": [2.38]}, "own_bonds_Å": {"C2–C4": 1.43, "C4–C6": 1.45, "C6–C8": 1.43, "C2–C10": 1.44, "C8–C10": 1.45, "Al1–Cl12": 2.13}, "bader_charge_e": -0.12, "bader_charges_e": {"Al1": 1.4, "C2": -0.11, "C4": -0.31, "C6": -0.16, "C8": -0.13, "C10": -0.31, "Cl12": -0.81}, "work_function_eV": {"clean": 4.89, "with_it": 4.5}, "d_band_centre_of_the_bonded_atoms_when_clean_eV": -1.53, "largest_move_of_a_slab_atom_Å": 0.24, "wavenumbers_cm-1": "87i 49 69 91 96 144 156 167 172 194 230 532 536 545 666 675 746 772 778 839 872 946 969 1012 1038 1047 1217 1299 1305 1358 1364 3086 3087 3099 3113 3122", "structure_Å": "Al1 0.00 0.00 1.71; C2 4.17 -1.52 2.15; H3 4.73 -0.65 2.50; C4 4.70 -2.85 2.08; H5 5.72 -3.10 2.37; C6 3.60 -3.78 2.06; H7 3.69 -4.83 2.34; C8 2.39 -3.03 2.13; H9 1.43 -3.43 2.46; C10 2.74 -1.63 2.22; H11 2.15 -0.89 2.76; Cl12 -0.05 0.06 3.83; Al(s) 1.88 -1.29 0.02; Al(s) -1.60 1.16 -0.09; Ni(s) -0.65 -1.25 -0.14; Ni(s) 0.98 1.07 -0.13; Ni(s) 4.45 -1.17 -0.03; Al(s) 5.18 -3.64 -0.05; Ni(s) 2.60 -3.75 0.00"}}, "run_times": ["a search for a fragment's poses with the learned potential PET-MAD (76 atoms): 574 s on 16 vCPUs (AMD EPYC).", "a search for a step's saddles with the learned potential PET-MAD (76 atoms): 1,771 s on 16 vCPUs (AMD EPYC).", "rev-vdW-DF2 search for a saddle and its ends in our DFT code, with the learned potential PET-MAD choosing the steps, 2 runs (76 atoms): 381 to 698 s each on 16 vCPUs (AMD EPYC).", "rev-vdW-DF2 relaxation of a slab in our DFT code (64 atoms): 23 s on 16 vCPUs (AMD EPYC).", "rev-vdW-DF2 single point on a slab in our DFT code, with a search for lower electronic states, 3 runs (64 to 76 atoms): 12 to 282 s each on 16 vCPUs (AMD EPYC).", "r²SCAN+rVV10 single point on a slab in our DFT code, with a search for lower electronic states, 2 runs (64 to 76 atoms): 68 to 134 s each on 16 vCPUs (AMD EPYC).", "optB88-vdW single point on a slab in our DFT code, with a search for lower electronic states, 2 runs (64 to 76 atoms): 25 to 58 s each on 16 vCPUs (AMD EPYC).", "RPBE single point on a slab in our DFT code, with a search for lower electronic states, 2 runs (64 to 76 atoms): 17 to 27 s each on 16 vCPUs (AMD EPYC).", "searches for saddles and their ends with a learned potential, and not DFT (76 atoms): 29 s on one shared H100.", "rev-vdW-DF2 force constants of an adsorbate by finite differences in our DFT code, 2 runs (76 atoms): 512 to 665 s each on 16 vCPUs (AMD EPYC)."]}